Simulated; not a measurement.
{"formula": "Sr2SnSbSe5", "space_group": "Cmc2_1", "property": "Mössbauer parameters", "of": {"nucleus": "119Sn"}, "method": {"name": "r²SCAN+rVV10", "program": "dft", "known_error": "In our tests its isomer shifts missed 27 measured ones by 0.12 mm/s on average, and its splittings were typically a quarter off, and too large for tin(II)."}, "notes": ["The parameters are for atoms at rest. Velocities are for the γ ray of 23.87 keV. The splitting has the sign of eQVzz, for the excited level's tabulated quadrupole moment Q of −132 mb (Stone, IAEA, INDC(NDS)-0833, 2021).", "The isomer shift is against CaSnO₃ or SnO₂, from the density at the nucleus by a straight line that is fitted to the measured shifts of 27 sites. How well it ranks similar crystals hasn't been tested.", "Spin–orbit coupling is left out, which can move the gradients at and beside Sn and Sb. In our tests it moved some heavy elements' by next to nothing, and Bi's in Bi₂Se₃ by over half."], "structure": {"cell": {"a": 4.507, "b": 18.331, "c": 12.333}, "sites": [["Sr", "4a", 0, 0.1129, 0], ["Sr", "4a", 0, 0.126, 0.3761], ["Sn", "4a", 0, 0.4399, 0.232], ["Sb", "4a", 0, 0.2193, 0.6588], ["Se", "4a", 0, 0.0421, 0.6302], ["Se", "4a", 0, 0.2824, 0.0167], ["Se", "4a", 0, 0.3108, 0.3273], ["Se", "4a", 0, 0.3606, 0.6846], ["Se", "4a", 0, 0.4958, 0.9166]], "relaxed_in": "r²SCAN+rVV10", "starting_structure": "a calculated one from the Alexandria database"}, "values": {"sites": {"Sn": {"isomer_shift_mm_per_s": 2.39, "quadrupole_splitting_mm_per_s": 0.8, "Vzz_1e21_V_per_m2": -8.9, "asymmetry": 0.71, "Vzz_axis": "at 21° to its shortest bond (to Se)"}}}, "ground_state": {"method": "r²SCAN+rVV10", "program": "dft", "energy_above_hull_meV_per_atom": 69, "magnetic_order": "none"}, "notes_on_the_results": {"notes": ["By Löwdin's projections, Sn's valence shell holds 1.46 s and 2.04 p electrons, of which the p orbital along the axis of Vzz holds 0.72 electrons, and the two across it 0.66 each on average. These counts move charge from anions to cations, so they compare only between sites with like neighbours, and to about 0.03 electron. In our tests an imbalance of under 0.2 electron followed the gradient poorly. In a few test crystals an s electron was worth about +3.6 mm/s of shift, and a p electron −0.4."]}, "run_times": {"this_property": ["r²SCAN+rVV10 single point with electric field gradients, 2 runs (18 atoms): 52 s (180 k-points) and 71 s (432 k-points) on 16 vCPUs (Intel Xeon).", "r²SCAN+rVV10 single point (18 atoms, 180 k-points): 71 s on 16 vCPUs (Intel Xeon).", "Together these used 52 vCPU-minutes."]}}